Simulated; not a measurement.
{"formula": "Zn4V2O9", "space_group": "P2_1", "property": "point defect", "of": {"defect": "V on Zn's site", "site": ["Zn", "2a", 0.285, 0.7031, 0.3885]}, "method": {"name": "HSE06 supercell at one k-point, with the atoms held where r²SCAN left them after a search in PBEsol, and corrected for its size", "program": "VASP 6.6.1, with our DFT code for the band gap and the permittivities, and pydefect 0.10.1 for the correction", "known_error": "This sort of defect wasn't checked systematically, but donors' levels deeper than 0.1 eV were 0.3 eV from measured ones on average, and anion vacancies' 0.5 eV."}, "notes": ["Where V has a partly filled d or f shell, its levels are less sure, since its structures and spins are r²SCAN's, and a hybrid too can misplace such a shell.", "Only the nearest neighbours are listed, so longer bonds may be left out.", "In such a compound of V, HSE06's gap may be too wide as well as too narrow, and the levels' depths err with it.", "The remaining notes are on the crystal's structure and ground state.", "In our tests on thirteen oxides of pentavalent V, the gap in r²SCAN was from 13% narrower than the measured one to 30% wider, and more often wider."], "caution": "Some of these results are doubtful; see the notes after them.", "values": {"host_band_gap_eV": 3.99, "stable_charges": [3, 2, 1, 0], "transition_levels": [{"charges": "+3/+2", "above_valence_band_eV": 1.5, "below_conduction_band_eV": 2.49}, {"charges": "+2/+1", "above_valence_band_eV": 2.1, "below_conduction_band_eV": 1.9}, {"charges": "+1/0", "above_valence_band_eV": 2.9, "below_conduction_band_eV": 1.09}]}, "structure": {"cell": {"a": 9.668, "b": 8.135, "c": 10.326, "beta": 117.27}, "sites": [["Zn", "2a", 0.0635, 0, 0.2366], ["Zn", "2a", 0.0664, 0.3882, 0.2273], ["Zn", "2a", 0.1936, 0.7517, 0.0823], ["Zn", "2a", 0.2518, 0.0068, 0.7402], ["Zn", "2a", 0.2607, 0.3816, 0.7376], ["Zn", "2a", 0.285, 0.7031, 0.3885], ["Zn", "2a", 0.3976, 0.4536, 0.2069], ["Zn", "2a", 0.4403, 0.0301, 0.2824], ["V", "2a", 0.0425, 0.7037, 0.5565], ["V", "2a", 0.144, 0.1748, 0.0035], ["V", "2a", 0.3598, 0.1894, 0.5202], ["V", "2a", 0.4678, 0.6776, 0.9696], ["O", "2a", 0.0115, 0.1824, 0.0794], ["O", "2a", 0.0581, 0.878, 0.6616], ["O", "2a", 0.0796, 0.5307, 0.6683], ["O", "2a", 0.0716, 0.3144, 0.8707], ["O", "2a", 0.131, 0.1964, 0.6013], ["O", "2a", 0.1377, 0.9768, 0.9455], ["O", "2a", 0.1848, 0.718, 0.5096], ["O", "2a", 0.1863, 0.1892, 0.3658], ["O", "2a", 0.2214, 0.5411, 0.2342], ["O", "2a", 0.2591, 0.8911, 0.2555], ["O", "2a", 0.3205, 0.2277, 0.1486], ["O", "2a", 0.3456, 0.195, 0.8852], ["O", "2a", 0.3461, 0.6294, 0.0454], ["O", "2a", 0.3825, 0.3713, 0.6076], ["O", "2a", 0.3972, 0.0253, 0.6404], ["O", "2a", 0.4154, 0.8555, 0.878], ["O", "2a", 0.4482, 0.5263, 0.8454], ["O", "2a", 0.4987, 0.1765, 0.4597]], "relaxed_in": "r²SCAN", "starting_structure": "a measured one from the Crystallography Open Database"}, "ground_state": {"method": "r²SCAN", "program": "our DFT code", "energy_above_hull_meV_per_atom": 8, "magnetic_order": "none"}, "notes_on_the_results": {"notes": ["Charges from +3 to −1 were calculated, in a supercell of 120 atoms whose images lie 10.4 Å apart. There, at one mean-value k-point, away from Γ, VASP relaxed 25 defect structures with PBEsol, and then, with r²SCAN, the best at each charge that the defect held. A relaxation stops, often at its first step in the second functional, once it is predicted to gain under 4 meV more in the first or 8 meV in the second, and that gain is counted. One that runs out of steps may have up to 50 meV left. The size correction (after Kumagai and Oba) uses a static permittivity of 10.6 to 14.1 by axis. Of three sites it is on the one that is lowest at a charge of +3, by 1.00 and 1.13 eV in PBEsol. Its other charges were started only there, and on another site its levels may differ. Of the eight sites that Zn has, only three were calculated.", "VASP then ran HSE06 on four of the defect's structures and on the perfect cell, with the atoms held. Those are the states that were stable in r²SCAN or might become so, and the hybrid hasn't tested any other charge. The valence-band top is the perfect cell's highest level, moved by r²SCAN's step from its k-point to the true top, and the gap of 4.0 eV is HSE06's by our DFT code.", "As the Fermi level rises through the gap, the defect's charge goes from +3 to +2, then +1, then 0. (+3/+2) lies 1.50 eV above the valence-band top and 2.49 eV below the conduction-band bottom. (+2/+1) lies 2.10 eV above the valence-band top and 1.90 eV below the conduction-band bottom. (+1/0) lies 2.90 eV above the valence-band top and 1.09 eV below the conduction-band bottom. No negative state was found to be stable in the gap.", "Counting from the valence-band top, the study from r²SCAN's energies, in the same gap, has (+3/+2) at 1.89 eV; (+2/+1) at 2.30 eV; (+1/0) at 3.08 eV.", "At a charge of +3, it has 4 O at 1.70 to 1.76 Å, where Zn had 4 O at 1.90 to 1.99 Å. At a charge of +2, with one unpaired electron and 89% of the atoms' spin on one V, it has 4 O at 1.75 to 1.86 Å, where Zn had 4 O at 1.90 to 1.99 Å. At a charge of +1, with two unpaired electrons and 87% of the atoms' spin on one V, it has 4 O at 1.82 to 1.93 Å, where Zn had 4 O at 1.90 to 1.99 Å. At a charge of 0, with three unpaired electrons and 81% of the atoms' spin on two V, it has 4 O at 1.83 to 1.94 Å, where Zn had 4 O at 1.90 to 1.99 Å.", "At a charge of +3, HSE06 leaves a force of 1.1 eV/Å, net of any in the perfect cell, on an atom, so that state might gain up to some tenths of an eV by relaxing."]}, "run_times": {"this_property": ["Our DFT code, r²SCAN single point (60 atoms, 16 k-points): 45 s on 4 vCPUs (Intel Xeon 6975P-C).", "Our DFT code, HSE06 single point with band energies (60 atoms, 20 k-points, bands at 2 k-points): 34 min on 32 vCPUs (AMD EPYC).", "Our DFT code, r²SCAN single point with band energies (60 atoms, 30 k-points, bands at 4 k-points): 80 s on 4 vCPUs (AMD EPYC 9R45).", "Our DFT code, r²SCAN DFPT Γ-point phonons, permittivity and Born charges with their ground state (60 atoms, 24 k-points, further k-points of its own for the field's response): 14 min on 16 vCPUs (AMD EPYC).", "pydefect, finite-size charge corrections, 28 runs: 2 to 4 s each on 4 vCPUs, summing to 74 s.", "Its runs, timed or not, include those on the perfect crystal, and the semilocal search for the defect's structures."]}}